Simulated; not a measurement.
{"formula": "SiC", "space_group": "P6_3mc", "property": "point defect", "of": {"defect": "B on C's site"}, "method": {"name": "r²SCAN supercell at one k-point, searched from several starting structures in PBEsol, corrected for its size, and set against HSE06's band edges, with the energies of the states that are stable or nearly so from a larger supercell of 156 atoms", "program": "VASP 6.6.1, with our DFT code for the band edges and the permittivity, and pydefect 0.10.1 for the correction", "known_error": "Twenty-four acceptors' levels were 0.26 eV from measured ones on average, and mostly too deep; formation energies were 0.5 eV off for Schottky and Frenkel pairs, nearly all in halides, and a like calculation of neutral oxygen vacancies was 0.8 eV off; those tests had no larger supercell, with which 21 acceptors' error fell from 0.22 to 0.16 eV."}, "notes": ["Charges from +3 to −1 were calculated, in a supercell of 64 atoms whose images lie 9.6 Å apart. There, at one mean-value k-point, away from Γ, VASP relaxed 20 defect structures with PBEsol, and then, with r²SCAN, the best at each charge that the defect held. A relaxation stops, often at its first step in the second functional, once it is predicted to gain under 4 meV more in the first or 8 meV in the second, and that gain is counted. One that runs out of steps may have up to 50 meV left. The size correction (after Kumagai and Oba) uses a static permittivity of 9.6 to 10.7 by axis.", "The remaining notes are on the crystal's structure and ground state.", "The gap in r²SCAN is typically 20 to 30% too narrow, by our tests."], "caution": "Some of these results are doubtful; see the notes after them.", "structure": {"cell": {"a": 3.075, "c": 5.048}, "sites": [["Si", "2b", "1/3", "2/3", 0], ["C", "2b", "1/3", "2/3", 0.3758]], "relaxed_in": "r²SCAN", "starting_structure": "a measured one from the Crystallography Open Database"}, "values": {"host_band_gap_eV": 3.16, "stable_charges": [0, -1], "transition_levels": [{"charges": "0/-1", "above_valence_band_eV": 0.82, "below_conduction_band_eV": 2.34}], "formation_energy_with_fermi_level_at_valence_band_top_eV": {"+2": 2.75, "0": 2.08, "-1": 2.9}, "formation_energy_with_fermi_level_in_mid_gap_eV": 1.32, "growth_for_these_energies": {"favours_the_defect": "most", "chemical_potentials_from_elements_at_0_K_eV": {"B": -0.06, "C": -0.59}, "in_equilibrium_with": ["elemental Si", "solid SiB₃ from the Materials Project"]}, "unpaired_electrons": {"0": 1, "-1": 0}, "capture_of_a_carrier": {"charge_before": 0, "captures": "electron", "zero_phonon_line_eV": 2.34, "relaxation_energy_eV": 0.24, "mean_phonon_energy_meV": 86, "huang_rhys_factor": 2.7, "classical_barrier_to_nonradiative_capture_eV": 4.66, "emission_peak_if_radiative_eV": 2.1, "emission_width_at_300_K_eV": 0.35}}, "measured": ["Measured on SiC (phase not stated): defect level above the valence band 0.35 eV (for B, shallow boron acceptor).", "Measured on SiC (4H, P63mc): defect level above the valence band 285 meV (for B, shallow acceptor).", "Measured on SiC (6H, P63mc): defect level above the valence band 0.39 eV (for B, acceptor, Hall analysis).", "Measured on SiC (phase not stated): defect level above the valence band 0.7 eV (for B, acceptor, optical activation energy, approximate).", "Measured on SiC (4H, P63mc): defect level above the valence band 0.35 eV (for B, acceptor, shallow level)."], "ground_state": {"method": "r²SCAN", "program": "our DFT code", "energy_above_hull_meV_per_atom": 0, "magnetic_order": "none"}, "notes_on_the_results": {"notes": ["Aligned by the mean electrostatic potential, HSE06's valence-band top lies 0.48 eV below r²SCAN's, and its conduction-band bottom 0.02 eV above r²SCAN's, whose gap is 2.66 eV with the supercell's settings. Unless it is said below, a deep level stays put while those edges move, so its depth changes by that edge's shift.", "With r²SCAN, VASP also relaxed the states that are stable or nearly so in a larger supercell, of 156 atoms whose images lie 12.2 Å apart, and corrected them likewise. That changed their energies by +0.09 eV at 0, +0.05 eV at 0 with the hole trapped and 0.00 eV at −1. The results include those changes, while the structures, the relaxation that follows a capture and any other state's energy are the first cell's. Counting from the valence-band top, the first cell alone gave (0/−1) at 0.91 eV.", "No positive state was found to be stable in the gap (though the crossing (+1/0) lies only 0.40 eV inside the valence band).", "At a charge of −1, it has 4 Si at 1.91 Å, where C had 4 Si at 1.89 Å. At a charge of 0, with one unpaired electron, it has 4 Si at 1.92 to 1.95 Å, where C had 4 Si at 1.89 Å.", "At a charge of 0 the defect can capture an electron from the conduction-band bottom, which frees 2.34 eV. The atoms then move, by 0.5 amu^½ Å in mass-weighted distance, and give 0.24 eV to phonons, so the emission peaks at 2.10 eV. Of that relaxation, 0.10 eV is the correction for the cell's size, mostly for the ions' polarisation beyond it. The motion and its forces are only those within the cell. By the forces that set off that motion, the phonons' mean energy is 86 meV, and so the Huang–Rhys factor is 2.7. That makes the band 0.34 eV wide at half its height in the cold, and 0.35 eV at 300 K. The two states' parabolas cross 4.7 eV up, which is the classical barrier to capture without light. Any error in HSE06's gap passes into these energies. Stiff modes rule the phonons' mean energy, so the Huang–Rhys factor is a lower bound. In our tests in GaN, this method's emission peaks were 0.15 to 0.9 eV too low.", "These numbers aren't settled, and are only for information. With the Fermi level at the valence-band top, the formation energy came out at 2.48 eV at a charge of +1.", "With the Fermi level at the valence-band top, the formation energy is 3.57 eV at a charge of +3. By these runs that charge is never stable, and in a larger cell the defect may not keep it.", "With the Fermi level less than 0.26 eV below the conduction-band bottom its energy is below zero, so it would form until it had pushed the Fermi level back.", "At a charge of +2, where it isn't stable, the last carriers may be the band's own, which only so small a cell holds near the defect. Only the nearest neighbours are listed, so longer bonds may be left out. HSE06 often makes so wide a gap too narrow, by a few tenths of an eV or, in the widest, by over 2 eV, so levels may lie further from one edge or both than is given, and one just inside the true gap may be missed. The edges' error also passes into the formation energies of charged states, and of those with a shallow or localised carrier.", "Another form of this crystal is 4 meV per atom lower, so this one may be unstable to a distortion that this supercell can't hold.", "The remaining notes are on the crystal's structure and ground state.", "Another structure of this formula is level with the crystal within the error of its estimate. The estimate rests on a stored DFT result in VASP's r²SCAN, shifted by a fit to the scale of our DFT code's r²SCAN. Only the shift depends on a structure that a learned potential relaxed."]}, "run_times": {"this_property": ["Our DFT code, r²SCAN single point (4 atoms, 320 k-points): 3 s on 4 vCPUs (AMD EPYC).", "Our DFT code, HSE06 single point with band energies (4 atoms, 320 k-points, bands at 1 k-point): 7 s on 16 vCPUs (AMD EPYC).", "Our DFT code, r²SCAN single point with band energies (4 atoms, 600 k-points, bands at 4 k-points): 3 s on 4 vCPUs (AMD EPYC).", "Our DFT code, r²SCAN DFPT Γ-point phonons, permittivity and Born charges with their ground state (4 atoms, 320 k-points, 320-point k-mesh for the density and further k-points of its own for the field's response): 12 s on 4 vCPUs (AMD EPYC).", "pydefect, finite-size charge corrections, 30 runs: 1 to 5 s each on 4 vCPUs (AMD EPYC), summing to 66 s.", "Its runs, timed or not, include those on the perfect crystal, and any on an element, but not those behind its hull of competing phases."]}}